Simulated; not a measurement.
{"formula": "TbBiI6", "space_group": "C2", "property": "effective masses", "method": {"name": "r²SCAN+rVV10 without spin–orbit coupling or phonons, as the bare bands' conductivity masses, averaged over each edge's carriers at 300 K", "program": "Our DFT code and BoltzTraP2 26.3.1", "known_error": "Without spin–orbit coupling, masses in compounds of Tl, Pb, Bi, Po or At can be far off, and in our tests on two lead chalcogenides were about four times the measured ones or more."}, "notes": ["The layers lie in the ab plane.", "A carrier's mass is the harmonic mean over directions.", "The distance to the next band is the least at one k-point, among the states within 0.1 eV of the edge.", "Spin–orbit coupling on its heavy atoms can change the masses markedly.", "Real 4f levels, which are left out, can lie within the gap, and then take the place of a band edge.", "Coordinates of k are in the reciprocal axes of the conventional cell.", "The remaining notes are on the crystal's structure and ground state.", "Tb is calculated as trivalent, with its 4f electrons held in the core, so their moment and levels are left out. Its PAW file is pslibrary's, regenerated with an added f projector that was set by agreement with VASP.", "Without spin–orbit coupling, the gap in r²SCAN+rVV10 of a compound of Pb, Bi or Po can be far wider than the real one, as it is in PbTe and Bi₂Te₃.", "With spin–orbit coupling a gap in r²SCAN+rVV10 is usually too narrow, so it needn't be nearer the real one than the gap without.", "The ground state's values with spin–orbit coupling are our DFT code's without it, plus the changes that VASP finds in r²SCAN, since our DFT code can't add it with our PAW files that hold 4f electrons in the core."], "caution": "Some of these results are doubtful; see the notes after them.", "structure": {"cell": {"a": 7.546, "b": 13.063, "c": 7.416, "beta": 109.65}, "sites": [["Tb", "2a", 0, 0, 0], ["Bi", "2a", 0, 0.3333, 0], ["I", "4c", 0.2441, 0.164, 0.2562], ["I", "4c", 0.2446, 0.9991, 0.748], ["I", "4c", 0.2487, 0.837, 0.2527]], "relaxed_in": "r²SCAN+rVV10", "starting_structure": "a calculated one from the Open Quantum Materials Database"}, "values": {"electron_mass_mₑ": 1.2, "electron_masses_by_direction_mₑ": {"at 4° from [101]": 0.57, "along b": 2.4, "at 3° from [10−1]": 3.0}, "electron_mass_within_layers_mₑ": 1.7, "electron_density_of_states_mass_mₑ": 2.3, "effective_density_of_conduction_states_at_300_K_per_cm3": 8.8e+19, "conduction_bottom_at": "zone-boundary point k = (0.5, 0.5, −0.5)", "distance_to_the_next_conduction_band_eV": 0.17, "hole_mass_mₑ": 1.6, "hole_masses_by_direction_mₑ": {"at 7° from the normal to the bc plane": 1.1, "at 7° from c": 1.8, "along b": 2.4}, "hole_mass_within_layers_mₑ": 1.6, "hole_density_of_states_mass_mₑ": 4.5, "effective_density_of_valence_states_at_300_K_per_cm3": 2.4e+20, "valence_top_at": "zone-boundary point k = (0, 1, 0)", "distance_to_the_next_valence_band_eV": 0.02}, "ground_state": {"method": "r²SCAN+rVV10", "program": "our DFT code", "energy_above_hull_meV_per_atom": 4, "magnetic_order_without_4f_moments": "none"}, "notes_on_the_results": {"notes": ["HSE06 puts the valence top near k = (0.21, 0.02, 0.16), so the holes' masses may differ from these.", "The remaining notes are on the crystal's structure and ground state.", "The ground state's band edges weren't searched for again with spin–orbit coupling, so its gap with that may be too wide."]}, "run_times": {"this_property": ["Our DFT code, r²SCAN+rVV10 single point with band energies, 5 runs (8 atoms, 3×3×3 k-mesh): from 14 s (bands at 55 k-points) to 47 s (bands at 320 k-points) on 16 vCPUs (Intel Xeon), summing to 2.5 min.", "Our DFT code, r²SCAN+rVV10 single point with band energies (8 atoms, 3×3×3 k-mesh, bands at 1 k-point): 6 s on 4 vCPUs (AMD EPYC).", "BoltzTraP2, band interpolation and Boltzmann transport (8 atoms, 9 bands, 586 irreducible k-points): 10 s on 4 vCPUs (AMD EPYC).", "Together these used 41 vCPU-minutes."]}}